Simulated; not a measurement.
{"formula": "La4In3Ge", "space_group": "Pmm2", "property": "electric field gradients and quadrupole couplings", "method": {"name": "r²SCAN", "program": "dft", "known_error": "In our tests on 74 crystals, none a known magnet or with a U, 83 quadrupole couplings lay typically 10% from the measured ones, but small ones can be far off, and in four salts with nearly degenerate d orbitals Fe's Mössbauer splittings were mostly 1.6 to 3 times too large."}, "notes": ["The gradients are for atoms at rest. Vzz is the tensor's principal value of largest size. A coupling is the size of eQVzz/h, for the isotope's tabulated quadrupole moment Q (Stone, IAEA, INDC(NDS)-0833, 2021). A site's number counts its element's sites in the structure's order.", "Spin–orbit coupling is left out, which can move the gradients at and beside In. In our tests it moved some heavy elements' by next to nothing, and Bi's in Bi₂Se₃ by over half.", "The gradients are those of the magnetic state, whose order, uneven filling of the orbitals or slight distortion can give a site a gradient or an asymmetry that the structure's symmetry forbids. Where it makes a site's atoms differ, the largest is given. An NQR line leaves out the hyperfine field of that order, which would split it.", "The remaining notes are on the crystal's structure and ground state.", "r²SCAN can give a metal moments that are too large, or that the real one lacks, and can choose the wrong order."], "caution": "Some of these results are doubtful; see the notes after them.", "values": {"sites": {"La1": {"Vzz_1e21_V_per_m2": -1.14, "asymmetry": 0.97, "isotope": "139La", "quadrupole_coupling_size_MHz": 5.69, "highest_NQR_line_MHz": 1.1}, "La2": {"Vzz_1e21_V_per_m2": -5.4, "asymmetry": 0.06, "isotope": "139La", "quadrupole_coupling_size_MHz": 26.9, "highest_NQR_line_MHz": 5.76}, "La3": {"Vzz_1e21_V_per_m2": -2.3, "asymmetry": 0.3, "isotope": "139La", "quadrupole_coupling_size_MHz": 11.4, "highest_NQR_line_MHz": 2.43}, "La4": {"Vzz_1e21_V_per_m2": -3.07, "asymmetry": 0.17, "isotope": "139La", "quadrupole_coupling_size_MHz": 15.3, "highest_NQR_line_MHz": 3.26}, "In1": {"Vzz_1e21_V_per_m2": 6.65, "asymmetry": 0.79, "Vzz_axis": "along a", "isotope": "115In", "quadrupole_coupling_size_MHz": 124, "highest_NQR_line_MHz": 19.6}, "In2": {"Vzz_1e21_V_per_m2": -12.3, "asymmetry": 0.75, "Vzz_axis": "along b", "isotope": "115In", "quadrupole_coupling_size_MHz": 229, "highest_NQR_line_MHz": 36.4}, "In3": {"Vzz_1e21_V_per_m2": 5.34, "asymmetry": 1.0, "isotope": "115In", "quadrupole_coupling_size_MHz": 99.8, "highest_NQR_line_MHz": 15.2}, "Ge": {"Vzz_1e21_V_per_m2": -5.75, "asymmetry": 0.96, "isotope": "73Ge", "quadrupole_coupling_size_MHz": 27.3, "highest_NQR_line_MHz": 4.18}}}, "structure": {"cell": {"a": 4.446, "b": 4.763, "c": 11.942}, "sites": [["La", "1a", 0, 0, 0], ["La", "1b", 0, 0.5, 0.4981], ["La", "1c", 0.5, 0, 0.2693], ["La", "1d", 0.5, 0.5, 0.7878], ["In", "1a", 0, 0, 0.7161], ["In", "1b", 0, 0.5, 0.2087], ["In", "1c", 0.5, 0, 0.5593], ["Ge", "1d", 0.5, 0.5, 0.0604]], "relaxed_in": "r²SCAN", "starting_structure": "a calculated one from the Alexandria database"}, "ground_state": {"method": "r²SCAN", "program": "dft", "energy_above_hull_meV_per_atom": 42, "magnetic_order": "antiferromagnetic", "kind_of_order_is_decided_in_this_method": false}, "notes_on_the_results": {"notes": ["By Löwdin's projections, In1's p orbital along the axis of Vzz holds 0.70 electrons, and the two across it 0.86 each on average; In2's p orbital along the axis of Vzz holds 0.90 electrons, and the two across it 0.71 each on average; In3's p orbital along the axis of Vzz holds 0.71 electrons, and the two across it 0.86 each on average. These counts move charge from anions to cations, so they compare only between sites with like neighbours, and to about 0.03 electron. In our tests an imbalance of under 0.2 electron followed the gradient poorly.", "At La1, La2, La3, La4 and Ge, a coarser mesh of k-points may change the gradient by up to a quarter, or by 0.04 × 10²¹ V/m² where it is small.", "Where the asymmetry is near 1, Vzz's sign and axis say little.", "The remaining notes are on the crystal's structure and ground state.", "The magnetic order is undecided, since the lowest states are too close to rank with confidence."]}, "run_times": {"this_property": ["r²SCAN single point with electric field gradients, 2 runs (16 atoms, spin-polarised): 1.8 min (216 k-points) and 2.5 min (360 k-points) on 16 vCPUs (AMD EPYC).", "r²SCAN single point (16 atoms, 216 k-points, spin-polarised): 2.4 min on 16 vCPUs (AMD EPYC).", "Together these used 1.8 vCPU-hours."]}}